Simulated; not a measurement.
{"formula": "TlCuTc2O8", "space_group": "C2/m", "property": "spin–orbit splittings at the band edges", "method": {"name": "r²SCAN with spin–orbit coupling", "program": "dft", "known_error": "In our tests on 11 semiconductors with no atom heavier than tellurium, r²SCAN's split-off energies were typically 5% under the measured ones (in Carrier and Wei, arXiv:cond-mat/0403409), while its gaps are usually too narrow, and its spin splittings have had only one test against measurement (Sakano et al., arXiv:1205.3005)."}, "notes": ["The bands, and so the gap, were made self-consistent with spin–orbit coupling, with no atom moved.", "The crystal has an inversion, which with time reversal keeps every level twofold, so no band's spins are split.", "Coordinates of k are in the reciprocal axes of the conventional cell.", "The remaining notes are on the crystal's structure and ground state.", "r²SCAN binds monovalent Cu in oxides too weakly against divalent Cu and the metal, by about 0.1 eV for each Cu atom in our test against measurement. So it makes Cu₂O unstable against CuO and Cu, though the real one is stable.", "r²SCAN puts Cu's and Ag's filled d levels too high, so such a compound's gap is typically 0.8 to 1.5 eV too narrow, and can close."], "structure": {"cell": {"a": 8.502, "b": 5.908, "c": 7.876, "beta": 98.37}, "sites": [["Tl", "2a", 0, 0, 0], ["Cu", "2c", 0, 0, 0.5], ["Tc", "4i", 0.3876, 0, 0.7085], ["O", "4i", 0.2327, 0, 0.5398], ["O", "4i", 0.3169, 0, 0.9021], ["O", "8j", 0.0001, 0.2578, 0.3071]], "relaxed_in": "r²SCAN", "starting_structure": "a calculated one from the Alexandria database"}, "values": {"r²SCAN_gap_without_the_coupling_eV": 0.73, "r²SCAN_gap_with_the_coupling_eV": 0.71, "valence_top_at": "zone-boundary point k = (1, 0, 0)", "conduction_bottom_at": "zone-boundary point k = (1, 0, 0)", "valence_spin_splitting_meV": 0, "valence_spin_splitting_coefficient_α_eV_Å": 0, "conduction_spin_splitting_meV": 0, "conduction_spin_splitting_coefficient_α_eV_Å": 0}, "ground_state": {"method": "r²SCAN", "program": "dft", "energy_above_hull_meV_per_atom": 7, "magnetic_order": "none"}, "notes_on_the_results": {"notes": ["Without the coupling, neither edge is a threefold level that lies clear of the other bands, so no split-off energy is given."]}, "run_times": {"this_property": ["r²SCAN+SOC single point with band energies (12 atoms, 96 k-points, with a search for the band edges over many further k-points): 20 s on 16 vCPUs (Intel Xeon)."]}}